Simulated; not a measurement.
{"step": "SiCl* → Cl* + Si*", "face": "Ti₅Si₃(0001)", "about": "Part of a network of reactions for the thermal atomic layer deposition of Ti5Si3 on itself. The slab was cut from the crystal at rev-vdW-DF2's lattice (a = 7.444, c = 5.105 Å), and is 7.7 Å thick, with its lowest 53% of atoms held and Si and Ti outermost. In rev-vdW-DF2 it had the lowest surface energy of 13 endings of 3 low-index faces that aren't polar, each in its smallest cell, at chemical potentials midway between those of the film's equilibria with its two neighbouring solids. It's a magnet in rev-vdW-DF2, with up to 0.3 μB on an atom, and the learned potentials that proposed its structures take no spin. In rev-vdW-DF2's tests of this slab with Cl, CO and an adatom, a finer k-mesh than the energies' moved an energy of adsorption by up to 0.005 eV (0.2%), and more held layers by 0.08 eV (3.8%), where the percentages are of those energies' mean size. The moments lie in the slab's held underside, and the calculated crystal has none. They vary by a few μB a cell with the method and the k-mesh, at little cost in energy. r²SCAN+rVV10 would make the clean slab a stronger magnet, and 10 meV an atom lower than without spin, but that state isn't used.", "method": "Plane-wave PAW DFT in our DFT code. rev-vdW-DF2 made the structures and vibrations, from starts that learned potentials proposed, and r²SCAN+rVV10, optB88-vdW and RPBE are single points on those structures. optB88-vdW is close kin to rev-vdW-DF2, so their agreement shows little, and RPBE has no dispersion, so it binds large fragments too weakly. A star marks what is adsorbed. Each fragment is alone in its cell on a clean face, where a film that grows is crowded and rough. Energies are electronic, with no zero-point energy unless they say so. The slab is Ti54Si36, with its lowest 48 atoms held, in a cell of 1.44 nm² by 22.5 Å, with a dipole correction. Its k-mesh is 2×2 shifted for structures and 3×3 shifted for energies, which are extrapolated from a Gaussian smearing of 0.2 eV. Each energy had a search for lower electronic states. rev-vdW-DF2's also tested for a magnet, and the other methods have spin only where it found one. Wavenumbers are with the slab held still, so by the reduced mass the stretch of a bond to one of its atoms is too low, by up to about half where that atom is much the lighter. Reactants and products are each at their lowest found, and apart, from runs that aren't among those timed here. Atoms count as bonded within 1.22 times the sum of their covalent radii plus 0.1 Å, and hollows of different stacking aren't told apart.", "search": "The learned potential PET-MAD began 18 scans and 40 guesses with the bonds half made, and refined the lowest, which it also tried at 24 other places. Another learned potential climbed from 32 copies of the lowest tops. DFT tried 1 of the lowest paths, and a lower one may exist. Moves between sites and conformers are taken to be faster than the step. One calculator jumped between all these structures, which is the likely cause of any warning on its trajectory's energy.", "known_errors": ["Against 15 barriers of small molecules on Ru, Rh, Ir and NiAl, derived from measurements (three are those of functionals that match molecular beams, one of them RPBE), the mean absolute error was 0.41 eV (46% of the mean size) in rev-vdW-DF2, 0.50 (55%) in r²SCAN+rVV10, 0.35 (39%) in optB88-vdW and 0.16 (18%) in RPBE. On average rev-vdW-DF2 put the 7 from the gas 0.56 eV (77%) too low, the 5 splittings on the surface 0.29 eV (31%) too low and the 3 recombinations 0.28 eV (22%) too high. In rev-vdW-DF2, 29 differences between them of over 0.2 eV (0.87 on average) were 58% off, and 86% had the right sign. So rev-vdW-DF2 missed our pass mark (0.2 eV and 25%, with differences under 50% off and 85% right in sign). RPBE met it. Trends between faces are barely tested. No measured case had a halogen, a precursor or a large ligand, or was on Mo or a silicide.", "A random 162 steps were searched again on PET-MAD alone, about three times as hard and from another seed. In rev-vdW-DF2 its top was over 0.1 eV lower (about 14% of a typical barrier) in 24, and that much higher in 11. Only 10 of the lower ones were converged saddles that lead to the products, and those were at most 0.5 eV lower.", "As a test of the program alone, VASP made r²SCAN+rVV10 single points on the same structures for 1099 steps of smaller fragments without spin. Its barriers differed from our DFT code's by a mean 0.004 eV (0.6% of their mean size), and by at most 0.03."], "outcome": "The top is a saddle that was converged on DFT's forces, with a negative curvature along its mode. DFT relaxations from its two sides gave the structures before and after it. Those could stop at 0.05 eV/Å, so either may be a shelf and no true minimum.", "top_above_the_reactants_eV": {"rev-vdW-DF2": 0.06, "r²SCAN+rVV10": 0.08, "optB88-vdW": 0.03, "RPBE": 0.06, "range": "0.05 eV, of values near zero (0.05 eV without RPBE)"}, "reaction_energy_eV": {"rev-vdW-DF2": -1.47, "r²SCAN+rVV10": -1.6, "optB88-vdW": -1.46, "RPBE": -1.27, "range": "0.33 eV, 23% of their mean size (0.14 eV without RPBE)", "signs": "agree"}, "rates": {"about": "By transition-state theory, at kT/h over the highest in free energy of the top and the two sides, with no tunnelling, diffusion or count of equivalent paths. Where two fragments meet, a constant is per site, and is to be multiplied by both coverages. The adsorbate's atoms vibrate harmonically on a rigid slab, with imaginary modes and those under 50 cm⁻¹ raised to that, which understates the entropy of what is loosely bound.", "°C": [200, 300, 400], "forward": {"rev-vdW-DF2_zero_point_change_to_the_top_eV": -0.01, "rev-vdW-DF2_prefactor_over_the_top_at_300_°C_per_s": "2.2e+12", "log10_rate_constant_per_s": {"rev-vdW-DF2": [11.9, 12.0, 12.0], "r²SCAN+rVV10": [11.6, 11.8, 11.9], "optB88-vdW": [12.1, 12.2, 12.2], "RPBE": [11.9, 12.0, 12.0], "range": [0.5, 0.4, 0.3], "range_without_RPBE": [0.5, 0.4, 0.3]}}, "backward": {"rev-vdW-DF2_zero_point_change_to_the_top_eV": -0.02, "rev-vdW-DF2_prefactor_over_the_top_at_300_°C_per_s": "1.4e+13", "log10_rate_constant_per_s": {"rev-vdW-DF2": [-2.9, -0.1, 1.9], "r²SCAN+rVV10": [-4.5, -1.4, 0.8], "optB88-vdW": [-2.5, 0.3, 2.2], "RPBE": [-0.8, 1.6, 3.4], "range": [3.7, 3.0, 2.6], "range_without_RPBE": [2.0, 1.7, 1.4]}}}, "in_rev-vdW-DF2": {"apart": {"SiCl*": "Si to 1 Si and 3 Ti; Cl to 1 Ti", "Cl*": "Cl to 3 Ti", "Si*": "Si to 1 Si and 3 Ti"}, "along_the_path": {"before": {"eV_against_the_top_on_the_structures_mesh": -0.06, "parting_Si1–Cl2_Å": 2.27, "bonded": "Si to 3 Ti; Cl to 1 Ti"}, "top": {"eV_against_the_top_on_the_structures_mesh": 0.0, "parting_Si1–Cl2_Å": 2.59, "bonded": "Si to 1 Si and 3 Ti; Cl to 1 Ti"}, "after": {"eV_against_the_top_on_the_structures_mesh": -0.09, "parting_Si1–Cl2_Å": 3.28, "bonded": "Si to 1 Si and 3 Ti; Cl to 1 Ti"}}, "at_the_top": {"bonds_to_the_slab_Å": {"Si1–Ti(s)": [2.47, 2.47, 2.72], "Si1–Si(s)": [2.87], "Cl2–Ti(s)": [2.34]}, "own_bonds_Å": {"Si1–Cl2": 2.59}, "bader_charge_e": "not given, as its basins were doubtful", "work_function_eV": {"clean": 4.54, "with_it": 4.93}, "d_band_centre_of_the_bonded_atoms_when_clean_eV": 0.95, "moment_of_the_cell_μB": {"clean": 2.07, "with_it": 0.79}, "largest_move_of_a_slab_atom_Å": 0.3, "wavenumbers_cm-1": "56i 83 114 225 249 259", "structure_Å": "Si1 0.00 0.00 1.58; Cl2 0.00 -2.45 2.42; Ti(s) 0.00 -2.27 0.09; Ti(s) -1.68 0.44 -0.18; Ti(s) 1.68 0.44 -0.18; Si(s) 0.00 2.38 -0.02"}}, "doubts": ["Some of these results are doubtful; see the notes after them."], "notes_on_the_results": {"doubts": ["SiCl* has no spin in r²SCAN+rVV10, which would make the slab a stronger magnet. Its energy includes rev-vdW-DF2's change with spin less the clean slab's, of -0.01 eV.", "SiCl* had the program's warning on its electronic state: unconfirmed state.", "Cl* has no spin in r²SCAN+rVV10, which would make the slab a stronger magnet. Its energy includes rev-vdW-DF2's change with spin less the clean slab's, of -0.03 eV.", "Cl* had the program's warning on its electronic state: unconfirmed state.", "Si* has no spin in r²SCAN+rVV10, which would make the slab a stronger magnet. Its energy includes rev-vdW-DF2's change with spin less the clean slab's, of -0.01 eV.", "Si* had the program's warning on its electronic state: unconfirmed state.", "The top has no spin in r²SCAN+rVV10, which would make the slab a stronger magnet. Its energy includes rev-vdW-DF2's change with spin less the clean slab's, of 0.00 eV.", "The top had the program's warning on its electronic state: unconfirmed state."]}, "run_times": ["a search for a fragment's poses with the learned potential PET-MAD (92 atoms): 215 s on 16 vCPUs (AMD EPYC).", "a search for a step's saddles with the learned potential PET-MAD (92 atoms): 245 s on 16 vCPUs (Intel Xeon).", "rev-vdW-DF2 search for a saddle and its ends in our DFT code, with the learned potential PET-MAD choosing the steps (92 atoms): 1,090 s on 16 vCPUs (Intel Xeon).", "rev-vdW-DF2 relaxation of a slab in our DFT code (90 atoms): 360 s on 16 vCPUs (AMD EPYC).", "rev-vdW-DF2 single point on a slab in our DFT code, with a search for lower electronic states, 5 runs (90 to 92 atoms): 161 to 4,303 s each on 16 vCPUs (AMD EPYC, Intel Xeon).", "r²SCAN+rVV10 single point on a slab in our DFT code, with a search for lower electronic states, 2 runs (90 to 92 atoms): 173 to 187 s each on 16 vCPUs (AMD EPYC).", "optB88-vdW single point on a slab in our DFT code, with a search for lower electronic states, 2 runs (90 to 92 atoms): 1,603 to 2,302 s each on 16 vCPUs (Intel Xeon).", "RPBE single point on a slab in our DFT code, with a search for lower electronic states, 2 runs (90 to 92 atoms): 799 to 3,659 s each on 16 vCPUs (AMD EPYC, Intel Xeon).", "searches for saddles and their ends with a learned potential, and not DFT (92 atoms): 22 s on one shared H100.", "rev-vdW-DF2 force constants of an adsorbate by finite differences in our DFT code (92 atoms): 994 s on 16 vCPUs (AMD EPYC)."]}